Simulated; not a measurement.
{"title": "On bare amorphous Al₂O₃, BF₃ hands one F to one Al atom, while the rest of it bonds to an O atom", "sort": "barrier of a ligand's transfer to an oxide", "process": "A model of a step in thermal atomic layer etching. Materials and reagents are varied systematically, so this pair needn't be a known or workable etch.", "equation": "O* + BF₃ → O–BF₂* + F*", "notation": "A star marks what is bound to the surface. Each gas is the one written molecule, though some would condense or form dimers, as those of Al and Ga do strongly.", "surface": "bare amorphous Al₂O₃. The reacting atom is one of the top Al atoms, chosen for its low coordination. It starts with 3 O as neighbours. Only paths that hand the ligand to that atom were searched.", "series": [{"series": "On oxides, BF₃ hands one F to a metal atom, while the rest of it bonds to an O atom", "what_changes": "the surface", "here": "bare amorphous Al₂O₃"}, {"series": "On bare amorphous Al₂O₃, a reagent hands one F to one Al atom, while the rest of it bonds to an O atom", "what_changes": "the reagent", "here": "BF₃"}], "method": {"slab": "The slab was cut from a glass that the learned potential PET-MAD-S 1.6 quenched from the melt, and that r²SCAN+rVV10 relaxed to zero stress. Its lower part is held, and carries three split water molecules. That potential placed the water, and annealed the slab, and r²SCAN+rVV10 then chose among several forms. For this record DFT relaxed all but the 52 held atoms of the slab's 99 (Al₃₆H₆O₅₇), in a periodic cell of 10.36 by 10.70 Å at 90° (1.11 nm²) that is 27.5 Å high.", "dft": "Plane-wave PAW DFT, with a cutoff of 570 eV (around which the plane waves fade out), the Γ point alone, Gaussian smearing of 0.02 eV and a dipole correction. Each gas is one molecule in a box, at the same cutoff. Structures were converged on r²SCAN+rVV10's own forces, to 0.03 eV/Å unless a doubt says otherwise, by our optimiser, in which a learned potential only chooses the next point. Each energy is then a single point with a search for lower electronic states, magnetic ones included. The values in HSE06-D3(BJ), rev-vdW-DF2, RPBE and ωB97M-V are such single points on r²SCAN+rVV10's structures, and not those methods' own minima or saddles. RPBE has no dispersion term, so can put a state that dispersion binds, as it does a large adsorbed molecule, far too high.", "search": "Paths were searched with the potential PET-MAD (PET-MAD-S 1.6, learned from r²SCAN without spin), with D3(BJ) added. From 24 choices of reacting atoms it relaxed 206 poses with the bonds half made, tried to climb from 31 of them to saddles, and drove the bonds from 20 other starts, and found 39 paths, repeats included. The choices were of these sorts: B goes to a bridging O of the same Al atom; B goes to a bridging O that isn't bonded to that Al atom. One of the lowest paths was then tried in DFT. A lower path, or another reaction altogether, may exist. Any barrier between the gas and the path's start wasn't searched for in DFT.", "zero_point_terms": "They are harmonic, from the vibrations of 9 atoms at and around the reacting bonds, with all the others held."}, "known_errors": ["This sort of step hasn't been checked against measurements on surfaces.", "A search with twice the effort and another seed led DFT to a highest saddle or a product over 0.1 eV lower in 8 of 28 repeated cases (by up to 1.19 eV), and to another sort of outcome in 3. On bare oxides alone, it found a lower one in 4 of 7. A finer k-mesh changed 14 cases' energies by 0.003 eV on average (0.4% of their mean size), and by at most 0.01.", "Molecules and crystals passed our check of the changes between like cases, against measured or tabulated enthalpies, which include the vibrations that these energies lack. r²SCAN+rVV10's mean errors, with their shares of the enthalpies' mean size, were 0.17 eV (5%) for 19 sublimations of halides, 0.10 eV (9%) for 13 gaseous dimers and adducts, 0.31 eV (33%) for 9 gas reactions that each exchange two to four F for Cl (half of it from InF₃ alone) and 0.33 eV (35%) for 4 reactions that form gaseous acetylacetonates. In the first two groups its values mostly lie above the enthalpies. On r²SCAN+rVV10's structures the four shares were 4, 8, 50 and 52% in HSE06-D3(BJ); 11, 10, 39 and 46% in rev-vdW-DF2; 43, 42, 41 and 53% in RPBE; 4, 5, 35 and 24% in ωB97M-V.", "Energies are electronic ones, extrapolated to no smearing, with no zero-point, thermal or entropy terms and no spin–orbit coupling. They hold for this slab and coverage, and the slab's size wasn't varied for this case.", "Products in which the halogen has also taken the site of one of the surface's O weren't sought, so the series leave out the few that turned up. "], "doubts": ["This is one patch of 1.1 nm² of one glass, whose sites differ from each other and from other patches'."], "reacting_bonds": {"site_and_mechanism": "B goes to a bridging O of the same Al atom", "bonds_to_form": ["F103–Al88", "B100–O71"], "bonds_to_break": ["B100–F103"], "bonds_free_to_break_or_stay": ["O71–Al88"]}, "outcome": "No barrier was found along this path. DFT followed it downhill to the reacted state. It starts 0.26 eV below the reactants apart, with the gas's nearest atom 3.1 Å from one of the surface's. The gas can also stay whole, as the adsorbed complex, and the barrier from that is unknown.", "values": [{"quantity": "barrier from the path's start to its end", "definition": "No saddle was found, in r²SCAN+rVV10. The other methods didn't test that.", "eV": {"r²SCAN+rVV10": 0.0}}, {"quantity": "adsorption energy", "definition": "The energy of the adsorbed complex less that of the reactants apart. It's negative where the gas binds. That state is a chemically bound adduct, with B100–O90 formed. Only places near the reacting sites were searched.", "eV": {"r²SCAN+rVV10": -1.76, "HSE06-D3(BJ)": -1.6, "rev-vdW-DF2": -1.56, "RPBE": -0.98, "ωB97M-V": -1.7}, "agreement": "The slab's 4 methods with dispersion agree on the sign, and span 0.20 eV, or 11% of r²SCAN+rVV10's value. RPBE, without dispersion, has the same sign as r²SCAN+rVV10.", "zero_point_term_to_add_eV": {"r²SCAN+rVV10": 0.04}}, {"quantity": "reaction energy", "definition": "The energy of the path's end less that of the reactants apart. It's negative where the step releases energy. The product is the minimum in which this path ends, and may not be the lowest.", "eV": {"r²SCAN+rVV10": -2.39, "HSE06-D3(BJ)": -2.33, "rev-vdW-DF2": -2.19, "RPBE": -1.75, "ωB97M-V": -2.34}, "agreement": "The slab's 4 methods with dispersion agree on the sign, and span 0.20 eV, or 8% of r²SCAN+rVV10's value. RPBE, without dispersion, has the same sign as r²SCAN+rVV10.", "zero_point_term_to_add_eV": {"r²SCAN+rVV10": 0.04}}, {"quantity": "reaction energy to the lowest product found", "definition": "The same equation's energy, to a product that DFT relaxed from a given start, which was adapted from a like gas's structure on this face. No path to that product is given. This case's series take this value. Its route or site: B goes to a bridging O that isn't bonded to that Al atom. In it Al88 is bonded to O82, O61, O71 and F102; O90 is bonded to B100, Al75 and Al89; B100 is bonded to F101, O90, O71 and F102; F103 is bonded to Al75 and Al62. In that product the ligand is mainly on another metal atom than the reacting one.", "eV": {"r²SCAN+rVV10": -2.84, "HSE06-D3(BJ)": -2.69, "rev-vdW-DF2": -2.56, "RPBE": -1.93, "ωB97M-V": -2.77}, "agreement": "The slab's 4 methods with dispersion agree on the sign, and span 0.28 eV, or 10% of r²SCAN+rVV10's value. RPBE, without dispersion, has the same sign as r²SCAN+rVV10."}], "states": {"about": "All of these are r²SCAN+rVV10's, unless a key names another method. An atom's number is its place in the cell, and a bonded neighbour is any atom within about 1.3 times the sum of the covalent radii, which at a saddle can be a mere contact. Energies count from the surface before the step, with any arriving gas far away. Stiff vibrations are the harmonic ones above 1300 cm⁻¹, of the atoms around the reacting bonds alone. A slab's gap and edges are those of the whole thin slab at its k-points, surface states and underside included, so they aren't the material's own. Where a molecule has no bound empty level, its LUMO is a state of its box. The dipole is the whole cell's, and is positive where its positive end is on top.", "in_order": [{"state": "the surface before the step", "is": "a minimum", "lengths_Å": {"O71–Al88": 1.67}, "bonded_neighbours_Å": {"O71": "Al88 1.67, Al89 1.77", "Al88": "O71 1.67, O82 1.67, O61 1.76"}, "bader_charges_e": {"O71": -1.68, "Al88": 2.54}, "gap_eV": {"r²SCAN+rVV10": 4.33, "HSE06-D3(BJ)": 5.39}, "band_edges_from_the_vacuum_eV": {"r²SCAN+rVV10": {"highest_filled": -7.2, "lowest_empty": -2.87}, "HSE06-D3(BJ)": {"highest_filled": -8.03, "lowest_empty": -2.64}}, "dipole_e_Å": -0.65}, {"state": "the arriving gas", "is": "a molecule of BF₃", "lengths_Å": {"B100–F103": 1.31}, "stiff_vibrations_per_cm": [1461, 1462], "bonded_neighbours_Å": {"B100": "F102 1.31, F101 1.31, F103 1.31", "F103": "B100 1.31"}, "bader_charges_e": {"B100": 2.51, "F103": -0.84}, "homo_lumo_gap_eV": {"r²SCAN+rVV10": 10.21, "HSE06-D3(BJ)": 11.24}}, {"state": "the adsorbed complex", "is": "a minimum off the path, the lowest that was found with the gas whole, which may lie at another site", "energy_eV": -1.76, "lengths_Å": {"B100–F103": 1.48, "B100–O90": 1.46, "F103–Al75": 2.0}, "bonded_neighbours_Å": {"Al75": "O77 1.76, O79 1.77, O90 1.79, O67 1.94, F103 2.00", "O90": "B100 1.46, Al75 1.79, Al89 1.87", "B100": "F102 1.34, F101 1.46, F103 1.48, O90 1.46", "F103": "B100 1.48, Al75 2.00"}, "bader_charges_e": {"Al75": 2.58, "O90": -1.69, "B100": 2.5, "F103": -0.87, "sum over the atoms from the gas": -0.1}, "gap_eV": {"r²SCAN+rVV10": 4.21, "HSE06-D3(BJ)": 5.3}, "dipole_e_Å": -0.9, "other_bonds_since_the_reactants": "Al63–O77, Al75–F103, Al88–F101 and O90–B100 formed, and Al54–O90 parted"}, {"state": "the path's start", "is": "no minimum, but the point from which DFT's free relaxation began, as the potential's search placed it", "energy_eV": -0.26, "lengths_Å": {"F103–Al88": 3.87, "B100–O71": 3.1, "B100–F103": 1.31, "O71–Al88": 1.68}}, {"state": "the path's end", "is": "a minimum", "energy_eV": -2.39, "lengths_Å": {"F103–Al88": 1.66, "B100–O71": 1.36, "B100–F103": 3.02, "O71–Al88": 1.85}, "stiff_vibrations_per_cm": [1398, 1446], "bonded_neighbours_Å": {"O71": "B100 1.36, Al88 1.85, Al89 1.95", "Al88": "F103 1.66, O82 1.70, O61 1.79, O71 1.85", "B100": "F102 1.31, F101 1.32, O71 1.36", "F103": "Al88 1.66"}, "bader_charges_e": {"O71": -1.69, "Al88": 2.59, "B100": 2.48, "F103": -0.88, "sum over the atoms from the gas": -0.08}, "gap_eV": {"r²SCAN+rVV10": 4.45, "HSE06-D3(BJ)": 5.52}, "dipole_e_Å": -0.9}]}, "structures": {"about": "Positions in Å of the reacting groups and the atoms that hold them, with the vacuum along +z. The minima and saddles are r²SCAN+rVV10's. The slab is periodic in its plane, so two bonded atoms may be printed a cell apart.", "the path's start": "O61 11.05 5.59 14.81; O71 8.75 6.78 16.15; O82 11.52 8.15 15.52; Al88 10.33 6.97 15.63; Al89 7.71 5.73 15.16; B100 7.89 7.67 19.00; F101 7.62 6.48 19.49; F102 6.93 8.40 18.50; F103 9.11 8.15 19.11", "the path's end": "O61 11.07 5.56 14.85; O71 8.77 6.80 16.13; O82 11.40 8.16 15.29; Al88 10.62 6.84 16.01; Al89 7.65 5.64 15.04; B100 8.19 7.35 17.23; F101 7.06 6.82 17.69; F102 8.69 8.40 17.83; F103 11.04 6.44 17.56"}, "run_times": ["search for a molecule's low forms with the learned potential OrbMol-v2 (4 atoms): 14 s on 8 vCPUs (AMD EPYC).", "search for the step's paths with the learned potential PET-MAD and D3(BJ) (103 atoms): 4,277 s on 16 vCPUs (AMD EPYC).", "r²SCAN+rVV10 relaxation, with the learned potential PET-MAD choosing the steps, 8 runs (99 to 103 atoms): 58 to 103 s each on 16 vCPUs (AMD EPYC, AMD EPYC 9755, Intel Xeon).", "r²SCAN+rVV10 single point, with a search for lower electronic states, 10 runs (99 to 103 atoms): 51 to 109 s each on 16 vCPUs (AMD EPYC, AMD EPYC 9755, Intel Xeon, Intel Xeon 6975P-C).", "r²SCAN+rVV10 relaxation of a molecule in the DFT code, with the learned potential PET-MAD choosing the steps (4 atoms): 31 s on 8 vCPUs (AMD EPYC).", "r²SCAN+rVV10 single point of a molecule in the DFT code, with a search for lower electronic states (4 atoms): 25 s on 8 vCPUs (AMD EPYC).", "r²SCAN+rVV10 search for saddles and their ends in the DFT code, with the learned potential PET-MAD choosing the steps (103 atoms): 456 s on 16 vCPUs (Intel Xeon).", "search for the lowest product with the learned potential PET-MAD and D3(BJ) (103 atoms): 521 s on 16 vCPUs (AMD EPYC).", "rev-vdW-DF2 single point of a molecule in the DFT code, with a search for lower electronic states (4 atoms): 20 s on 8 vCPUs (AMD EPYC).", "RPBE single point of a molecule in the DFT code, with a search for lower electronic states (4 atoms): 12 s on 8 vCPUs (AMD EPYC).", "HSE06-D3(BJ) single point of a molecule in the DFT code, with a search for lower electronic states (4 atoms): 18 s on 8 vCPUs (AMD EPYC).", "ωB97M-V single point of a molecule in the DFT code, with a search for lower electronic states (4 atoms): 55 s on 8 vCPUs (AMD EPYC).", "rev-vdW-DF2 single point, with a search for lower electronic states, 2 runs (99 to 103 atoms): 32 to 66 s each on 16 vCPUs (AMD EPYC, AMD EPYC 9755).", "RPBE single point, with a search for lower electronic states, 2 runs (99 to 103 atoms): 17 to 37 s each on 16 vCPUs (AMD EPYC, AMD EPYC 9755).", "HSE06-D3(BJ) single point, with a search for lower electronic states (99 atoms): 11 s on one H200.", "ωB97M-V single point, with a search for lower electronic states (99 atoms): 18 s on one H200.", "rev-vdW-DF2 single points on 2 structures in the DFT code, with a search for lower electronic states (103 atoms): 238 s on 16 vCPUs (Intel Xeon).", "RPBE single points on 2 structures in the DFT code, with a search for lower electronic states (103 atoms): 47 s on 16 vCPUs (AMD EPYC).", "HSE06-D3(BJ) single points on 2 structures in the DFT code, with a search for lower electronic states (103 atoms): 25 s on one H100.", "ωB97M-V single points on 2 structures in the DFT code, with a search for lower electronic states (103 atoms): 41 s on one H100.", "r²SCAN+rVV10 force constants by finite differences in the DFT code, 3 runs (99 to 103 atoms): 190 to 812 s each on 16 vCPUs (AMD EPYC, Intel Xeon).", "r²SCAN+rVV10 force constants by finite differences in the DFT code (4 atoms): 104 s on 8 vCPUs (AMD EPYC).", "HSE06-D3(BJ) single point, with a search for lower electronic states (103 atoms): 13 s on one H100.", "ωB97M-V single point, with a search for lower electronic states (103 atoms): 21 s on one H100."]}